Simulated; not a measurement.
{"formula": "KCrF3", "space_group": "C2/m", "property": "altermagnetism and spin splitting", "method": {"name": "r²SCAN+U (U = 1 eV on Cr)", "program": "dft", "known_error": "Its classing of a given order agreed with a second analysis for all 137 antiferromagnets in our tests, so it is as sure as the calculated order and structure."}, "notes": ["These values belong to the calculated collinear order, which may well not be the real one, and another order would have others.", "The remaining notes are on the crystal's structure and ground state.", "In our tests on five chlorides and bromides, the gap in r²SCAN with a U was up to 1.5 eV too narrow. We have tested no fluoride, whose gap may be several eV too narrow.", "r²SCAN+U can choose the wrong magnetic order, or give one to a crystal that really has none."], "caution": "The crystal's structure or ground state is in some doubt; see the notes after the results.", "values": {"is_altermagnet": false, "largest_spin_moment_within_a_sphere_μB": 3.11}, "measured": ["Measured: ordered moment 3.34 μB (for Cr, at 10 K, by neutron diffraction, on a polycrystal).", "Measured: ordered moment 3.34 μB (monoclinic perovskite (I112/m), for Cr, 10 K, neutron powder diffraction)."], "structure": {"cell": {"a": 7.893, "b": 8.657, "c": 5.813, "beta": 132.88}, "sites": [["K", "4g", 0, 0.2477, 0], ["Cr", "2c", 0, 0, 0.5], ["Cr", "2d", 0, 0.5, 0.5], ["F", "4h", 0, 0.2278, 0.5], ["F", "4i", 0.2071, 0, 0.4138], ["F", "4i", 0.3127, 0, 0.0447]], "relaxed_in": "r²SCAN+U (U = 1 eV on Cr)", "starting_structure": "a measured one from the Crystallography Open Database"}, "ground_state": {"method": "r²SCAN+U", "program": "dft", "energy_above_hull_meV_per_atom": 43, "magnetic_order": "antiferromagnetic"}, "notes_on_the_results": {"notes": ["In the calculated order, spins are opposed in all of the Cr1–Cr2 pairs at 3.95 Å and in none at 4.26 Å. An element's sites are numbered as they come in the structure. The real crystal's pattern can be another.", "It isn't an altermagnet, since a translation takes one spin's atoms to the other's, which makes the two spins' bands the same at every k-point. None of the orders that were searched is one.", "The remaining notes are on the crystal's structure and ground state.", "The lowest calculated mixture of competing phases rests on the fitted energy of Cr, with which that metal's compounds are usually off by 0.1 eV for each of its atoms, and seldom by over 0.3. Alloys and other metal-rich compounds of Cr are left out in r²SCAN+U, and one of them might lower the mixture."]}}